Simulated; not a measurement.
{"formula": "AgInGeSe4", "space_group": "I-4", "property": "electronic permittivity and Born charges", "method": {"name": "HSE06 perturbation theory, with the ions held, on the structure from r²SCAN+rVV10", "program": "dft", "known_error": "In our tests of HSE06 on 19 crystals without moments, the electronic permittivity was typically 2% from the measured one, and at worst 35% too low."}, "notes": ["The indices and the reflectance, at normal incidence, hold well below the gap and above the vibrations, and the polarisability is by Clausius and Mossotti's relation. A single permittivity is a mean over directions, and the single index and the reflectance follow from the mean electronic permittivity. The principal indices are listed lowest first, and the birefringence is their spread.", "Tensors have x along a and y in the plane of a and b, and a Born tensor is that of the atom at its site's listed position, with a row for each direction of the field.", "The structure's stability wasn't tested in HSE06.", "The remaining notes are on the crystal's structure and ground state.", "r²SCAN+rVV10 puts Cu's and Ag's filled d levels too high, so such a compound's gap is typically 0.6 to 1.1 eV too narrow, and can close."], "caution": "Some of these results are doubtful; see the notes after them.", "structure": {"cell": {"a": 5.772, "c": 10.904}, "sites": [["Ag", "2a", 0, 0, 0], ["In", "2c", 0, 0.5, 0.25], ["Ge", "2b", 0, 0, 0.5], ["Se", "8g", 0.2012, 0.2572, 0.6324]], "relaxed_in": "r²SCAN+rVV10", "starting_structure": "a calculated one from the Materials Project"}, "values": {"electronic_permittivity": 7.25, "refractive_index": 2.69, "principal_refractive_indices": [2.69, 2.69, 2.697], "birefringence": 0.006, "reflectance_below_the_gap": 0.21, "electronic_polarisability_Å3_per_formula_unit": 29.3, "electronic_permittivity_tensor": [[7.24, 0, 0], [0, 7.24, 0], [0, 0, 7.27]], "born_charges_e": [{"site": "Ag", "mean": 1.07, "tensor": [[1.2, -0.12, 0], [0.12, 1.2, 0], [0, 0, 0.82]]}, {"site": "In", "mean": 2.95, "tensor": [[2.85, -0.47, 0], [0.47, 2.85, 0], [0, 0, 3.16]]}, {"site": "Ge", "mean": 2.73, "tensor": [[2.6, 0.84, 0], [-0.84, 2.6, 0], [0, 0, 2.99]]}, {"site": "Se", "mean": -1.69, "tensor": [[-2.01, -0.29, -0.61], [-0.16, -1.32, 0.12], [-0.56, 0.26, -1.74]]}]}, "ground_state": {"method": "r²SCAN+rVV10", "program": "dft", "energy_above_hull_meV_per_atom": 0, "magnetic_order": "none"}, "notes_on_the_results": {"notes": ["Where the gap without exact exchange is narrow or closed, as it is here, HSE06's electronic permittivity can be far off."]}, "run_times": {"this_property": ["HSE06 single point (7 atoms, 4×4×4 k-mesh): 23 s on 16 vCPUs (AMD EPYC).", "HSE06 DFPT permittivity and Born charges with their ground state (7 atoms, 4×4×4 k-mesh, 4×4×4 k-mesh for the field's response in a reduced basis, 8×8×8 k-mesh for the sum of the electric susceptibility, 2×2×2 k-mesh for the exact exchange in that response): 9.0 min on 32 vCPUs (AMD EPYC).", "Together these used 4.9 vCPU-hours."]}}